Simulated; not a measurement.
{"formula": "Zr4CoIr", "space_group": "I422", "property": "Bader charges", "method": {"name": "r²SCAN, with Bader's analysis of the density", "program": "our DFT code", "known_error": "In our tests on over 100 crystals, our DFT code's and VASP's mean charges of an element differed by 0.01 e in the median, and by about 0.3 e at most, in perchlorates, where our DFT code's match a calculation with all the electrons."}, "notes": ["A Bader charge is not an oxidation state: in a salt it's usually smaller, and in an alloy it also counts how the atoms share the space.", "Our own script averages the atoms' charges, and gives any maximum of the density on a bond between two like atoms of a non-metal or metalloid to those atoms.", "Electrons between the atoms, as in an electride, count as an atom's unless the density has a maximum there.", "The values leave out spin–orbit coupling.", "The remaining notes are on the crystal's structure and ground state.", "r²SCAN puts the magnetic metals Cr, Fe and Co too low in energy beside many of their compounds, so one that has been made can seem unstable, most of all where that element is among its competing phases.", "r²SCAN can give a metal moments that are too large, or that the real one lacks, and can choose the wrong order."], "structure": {"cell": {"a": 6.438, "c": 5.651}, "sites": [["Zr", "8j", 0.173, 0.673, 0.25], ["Co", "2a", 0, 0, 0], ["Ir", "2b", 0, 0, 0.5]], "relaxed_in": "r²SCAN", "starting_structure": "a calculated one from the Alexandria database"}, "values": {"mean_charges_e": {"Zr": 1.02, "Co": -1.55, "Ir": -2.52}, "mean_basin_volumes_Å3": {"Zr": 17.8, "Co": 19.7, "Ir": 26.4}}, "ground_state": {"method": "r²SCAN", "program": "our DFT code", "energy_above_hull_meV_per_atom": 43, "magnetic_order": "antiferromagnetic"}, "run_times": {"this_property": ["Our DFT code, r²SCAN single point with Bader charges (24 atoms, 192 k-points, spin-polarised): 2.1 min on 16 vCPUs (AMD EPYC)."]}}